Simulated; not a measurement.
{"formula": "NdIr2", "space_group": "Fd-3m", "property": "relaxed structure and ground state", "method": {"name": "PBE", "program": "our DFT code", "in_general": "The crystal is relaxed with density functional theory in our DFT code, a plane-wave PAW code, using PBE, a GGA functional, with spin. DFT starts from a learned potential's guess (PET-MAD or PET-OMat) where that lies near the starting structure, and from the starting structure too where the guess goes far. A few collinear magnetic orders are tried wherever a moment survives, and the relaxation keeps the starting symmetry unless such an order lowers it. All this is at 0 K, for perfectly ordered crystals, without zero-point energy, spin–orbit coupling, a Hubbard U or long-range dispersion forces.", "caveats": ["Holding 4f in the core can leave false steps in formation energy against La and Lu, which keep it in the valence. We haven't measured them in PBE. A frozen 4f shell overstates the lanthanides' contraction. In our r²SCAN tests against measured cells, insulators' volumes were typically 2% too large with Pr or Nd and 1 to 2% too small with Dy to Tm, against 0.5% too large with Y, La or Lu.", "Our PAW files hold the 4f electrons of Nd in the core, as those of a trivalent ion, so its 4f moments and levels are left out unless a method treats that shell by name."]}, "notes": ["Nd is calculated as trivalent, with its 4f electrons held in the core, so their moment and levels are left out. Its PAW file is pslibrary's, regenerated by Quantum ESPRESSO 7.5's atomic code with an added f projector that was set by agreement with VASP.", "Holding 4f in the core can leave false steps in formation energy against La and Lu, which keep it in the valence. We haven't measured them in PBE. A frozen 4f shell overstates the lanthanides' contraction. In our r²SCAN tests against measured cells, insulators' volumes were typically 2% too large with Pr or Nd and 1 to 2% too small with Dy to Tm, against 0.5% too large with Y, La or Lu."], "structure": {"origin_choice": 2, "cell": {"a": 7.692}, "sites": [["Nd", "8a", 0.125, 0.125, 0.125], ["Ir", "16d", 0.5, 0.5, 0.5]], "relaxed_in": "PBE", "starting_structure": "a measured one from the Crystallography Open Database", "before_relaxation": {"space_group": "Fd-3m", "origin_choice": 2, "cell": {"a": 7.605}, "sites": [["Nd", "8a", 0.125, 0.125, 0.125], ["Ir", "16d", 0.5, 0.5, 0.5]]}}, "values": {"volume_Å3_per_atom": 18.96, "density_g_per_cm3": 15.43, "formation_energy_eV_per_atom": -0.683, "band_gap_eV": 0.0, "magnetic_order_without_4f_moments": "none"}, "measured": ["Measured at an unlisted temperature: a = 7.605 Å (Lawrence et al., Physical Review B 29, 568, 1984; COD 1538594). The relaxed volume is 3.5% larger."], "notes_on_the_results": {"notes": ["Relaxed NdIr₂: space group Fd-3m, 6 atoms in the primitive cell, 18.96 Å³ per atom, 15.43 g/cm³", "Neighbours: Nd has 12 Ir at 3.19 Å and 4 Nd at 3.33 Å. Ir has 6 Ir at 2.72 Å and 6 Nd at 3.19 Å [icosahedron].", "Formation energy: −0.683 eV per atom, from double hcp Nd (space group P6_3/mmc) and fcc Ir (space group Fm-3m).", "Magnetism: no moments. No lower state came from starting with parallel spins. Nd's 4f moment is left out, since its 4f electrons are held in the core.", "Band gap (PBE): none, so it is a metal. The density of states at the Fermi level, averaged over about 0.1 eV, is 0.47 per eV per atom."]}, "run_times": {"this_calculation": ["Our DFT code, PBE single point, 5 runs (6 atoms): from 1 s (7×7×7 k-mesh, light settings) to 4 s (7×7×7 k-mesh, spin-polarised, light settings) on 4 vCPUs (AMD EPYC), summing to 12 s.", "Our DFT code, PBE relaxation (6 atoms, 7×7×7 k-mesh, 5 steps): 6 s on 4 vCPUs (AMD EPYC).", "Our DFT code, PBE single point with band energies (6 atoms, 7×7×7 k-mesh, bands at 72 k-points): 4 s on 4 vCPUs (AMD EPYC).", "Together these used 88 vCPU-seconds."]}}